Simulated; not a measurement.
{"formula": "TiSc3Co4Ge7", "space_group": "I4/mmm", "property": "random alloy", "of": {"alloy": "(Ti1-xScx)4Co4Ge7", "x": 0.75}, "method": {"name": "r²SCAN on a special quasirandom cell of 60 atoms, at 0 K and without the entropy of mixing", "program": "The DFT code, and icet 4.0 for the arrangement", "known_error": "We have no test on such alloys, and in our tests on eight alloys of two metals, the mixing energy missed the measured or fitted one by 17 meV per atom on average, and by 48 in Cu–Au."}, "notes": ["In our tests on metals, r²SCAN made strong magnets' moments 14% too large on average, and gave moments to many that have no magnetic order, which can also shift a mixing energy.", "The cell holds only 4 Ti atoms, so it is a rough stand-in for a random alloy.", "Ti is spread evenly over 2 kinds of site, though real atoms may prefer one.", "r²SCAN puts the magnetic metals Cr, Fe and Co too low in energy beside many of their compounds, so one that has been made can seem unstable, most of all where that element is among its competing phases. In our tests, the formation energies of CoSb, Co₂P, Zr₂Co, HfCo₂, FeGe, FeSi and Cr₃Si lay about 0.1 to 0.2 eV per atom above measured ones, but those of Pt's alloys with Cr or Fe (CrPt₃, FePt, FePt₃ and Fe₃Pt) lay about as far below."], "structure": {"cell": {"a": 13.08, "c": 5.169}, "sites": [[{"Ti": 0.25, "Sc": 0.75}, "8h", 0.3598, 0.3598, 0], [{"Ti": 0.25, "Sc": 0.75}, "8i", 0.1954, 0, 0], ["Co", "16k", 0.1483, 0.6483, 0.25], ["Ge", "4e", 0, 0, 0.2509], ["Ge", "8h", 0.2056, 0.2056, 0], ["Ge", "8i", 0.4058, 0, 0], ["Ge", "8j", 0.211, 0.5, 0]], "relaxed_in": "r²SCAN", "starting_structure": "one between the relaxed Ti4Co4Ge7 and Sc4Co4Ge7, both begun in the structure of Ti4Co4Ge7, which is a calculated one from the Materials Project"}, "values": {"mixing_energy_meV_per_atom": 2.8, "interaction_parameter_eV_per_shared_site": 0.056, "formation_energy_eV_per_atom": -0.532, "net_spin_moment_μB_per_atom": 0.0, "mean_sizes_of_spin_moments_in_atomic_spheres_μB": {"Ti": 0.06, "Co": 0.68}, "density_g_per_cm3": 6.96, "volume_Å3_per_atom": 14.74, "volume_above_vegards_law_percent": 0.0}, "ground_state": {"method": "r²SCAN", "program": "dft", "energy_above_hull_meV_per_atom": 6}, "notes_on_the_results": {"notes": ["Among measured and predicted phases the hull is of Sc4Co4Ge7 (I4/mmm), TiCoGe (P-62m) and Ge, and lies 3 meV per atom below the end members in this structure, from which the mixing energy is taken.", "The mixing energy takes the end members on the cell's own k-points, and would be 2.8 meV per atom with them on their usual meshes. In our tests on small cells of metals, the k-points left errors of up to 4 meV per atom in the mixing energy.", "The cell's spins were started in the antiferromagnetic order that was found for Sc4Co4Ge7. No other start was tried, so a lower state may exist, and a real alloy's spins may be disordered. The mixing energy is taken from each end member's own lowest state, which for Ti4Co4Ge7 has no moments.", "The structure is the supercell's average, in Ti4Co4Ge7's symmetry, and the atoms lie up to 0.10 Å from its sites. A learned potential took the relaxation's first steps, and DFT finished it.", "The formation energy is relative to hcp Sc (ferromagnetic in r²SCAN, unlike the real metal; the moments lower that metal by about 40 meV per Sc atom), ω-Ti (lower in r²SCAN than its usual form), ferromagnetic fcc Co (lower in r²SCAN than its usual form) and diamond Ge."]}, "run_times": {"this_property": ["The learned potential PET-OMat, first guess at the structure, which DFT may not use, 2 runs (30 atoms): 11 to 14 s each on 4 vCPUs (AMD EPYC).", "r²SCAN single point, 11 runs (30 atoms): from 37 s (24 k-points, spin-polarised) to 3.2 min (81 k-points, spin-polarised, light settings) on 4 vCPUs (Intel Xeon), summing to 14 min.", "r²SCAN single point, 2 runs (spin-polarised, light settings): 4 s (30 atoms, 81 k-points) and 4 s (60 atoms, 40 k-points) on one H100 GPU.", "r²SCAN relaxation (30 atoms, 80 k-points, 5 steps): 42 s on 4 vCPUs (AMD EPYC 9R45).", "r²SCAN single point with band energies (30 atoms, 135 k-points, bands at 82 k-points): 3 s on one H100 GPU.", "r²SCAN single point, 4 runs (30 atoms): from 25 s (80 k-points, light settings) to 41 s (24 k-points, spin-polarised) on 4 vCPUs (AMD EPYC), summing to 2.0 min.", "r²SCAN single point, 33 runs: from 16 s (30 atoms, 192 k-points) to 10 min (60 atoms, 100 k-points, spin-polarised) on 16 vCPUs (AMD EPYC), summing to 49 min.", "r²SCAN relaxation, 6 runs (spin-polarised): from 41 s (30 atoms, 81 k-points, 5 steps) to 7.6 min (60 atoms, 48 k-points, 4 steps) on 16 vCPUs (AMD EPYC), summing to 12 min.", "r²SCAN single point with band energies (30 atoms, 192 k-points, bands at 82 k-points, spin-polarised): 2.4 min on 16 vCPUs (AMD EPYC).", "The learned potential PET-OMat, relaxations of the shaken end members, with the choice of their supercell (60 atoms): 36 s on 4 vCPUs (AMD EPYC).", "icet and the learned potential PET-OMat, search for a special quasirandom structure, and its relaxation to start DFT from (60 atoms): 40 s on 4 vCPUs (AMD EPYC).", "Together these used 18 vCPU-hours and 12 s of an H100.", "Its runs, timed or not, include those on its pure end members."]}}